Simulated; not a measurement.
{"formula": "In6Al7", "space_group": "R-3m", "property": "Bader charges", "method": {"name": "r²SCAN, with Bader's analysis of the density", "program": "our DFT code", "known_error": "In our tests on over 100 crystals, our DFT code's and VASP's mean charges of an element differed by 0.01 e in the median, and by about 0.3 e at most, in perchlorates, where our DFT code's match a calculation with all the electrons."}, "notes": ["Sites are numbered by element in the order of the structure's list, and are given only where an element's atoms differ by 0.05 e or more.", "A Bader charge is not an oxidation state: in a salt it's usually smaller, and in an alloy it also counts how the atoms share the space.", "Our own script averages the atoms' charges, and gives any maximum of the density on a bond between two like atoms of a non-metal or metalloid to those atoms.", "Electrons between the atoms, as in an electride, count as an atom's unless the density has a maximum there."], "structure": {"cell": {"a": 5.594, "c": 30.057}, "sites": [["In", "6c", 0, 0, 0.1658], ["In", "6c", 0, 0, 0.3429], ["In", "6c", 0, 0, 0.4494], ["Al", "3a", 0, 0, 0], ["Al", "18h", 0.1665, 0.8335, 0.744]], "relaxed_in": "r²SCAN", "starting_structure": "a calculated one from the Alexandria database"}, "values": {"mean_charges_e": {"In": -0.06, "Al": 0.05}, "charges_of_unlike_sites_e": {"In1": -0.05, "In2": 0.02, "In3": -0.15, "Al1": -0.04, "Al2": 0.07}, "mean_basin_volumes_Å3": {"In": 24.2, "Al": 18.1}}, "ground_state": {"method": "r²SCAN", "program": "our DFT code", "energy_above_hull_meV_per_atom": 138, "magnetic_order": "none"}, "run_times": {"this_property": ["Our DFT code, r²SCAN single point with Bader charges (13 atoms, 392 k-points): 44 s on 4 vCPUs (Intel Xeon)."]}}